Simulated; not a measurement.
{"series": "Capture at the levels of Ca_Hf–Si_Hf in monoclinic HfO₂", "what_changes": "the charge", "about": "These values are gathered from the members' own records, and the series may have further members that aren't given here. A pair of members is compared in the methods that have both. The methods disagree on it if two put it in opposite orders, each by more than any stated margin, and it's otherwise too close to tell if one is within that margin. Signs are counted likewise. A percentage is null where the mean size is within the margin. Agreement between methods doesn't show that they're right.", "quantities": [{"quantity": "the level above the valence band, in eV", "methods_and_checks": ["DFT, in supercells of 120 to 224 sites, with the screened hybrid HSE06, r²SCAN with 1/ε∞ of exact exchange (DD-r²SCAN), the middle-range hybrid HISS and plain r²SCAN. Each has its own band edges and its own curves, along the line between the two charges' minima. A small v is a vacancy. HSE06's levels passed their lab check, missing 55 measured ones, mostly in Si, Ge and GaN, by 0.13 eV on average (10% of the gap), while HISS's and r²SCAN's failed it. HSE06's differences within a host missed by 0.14 eV, nearly their own mean size, its only three in oxides were about 0.4 eV too shallow, and no gate oxide or silicon nitride was checked."], "members": [{"member": "(+1/0)", "note": "It's outside the gap in r²SCAN.", "HSE06": 0.58, "DD-r²SCAN": 1.07, "HISS": 1.12, "r²SCAN": -0.06}, {"member": "(0/-1)", "note": "-1 is never the stable charge. Its own record has further notes.", "HSE06": 1.8, "DD-r²SCAN": 2.09, "HISS": 2.44, "r²SCAN": 0.77}, {"member": "(-2/-3)", "note": "Its own record has further notes.", "HSE06": 5.25, "DD-r²SCAN": 5.66, "HISS": 5.92, "r²SCAN": 4.39}], "agreement": {"margin": 0.03, "all methods": {"on_each_pair's_order": {"disagree": 0}}, "DD-r²SCAN against HSE06": {"on_each_member's_sign": {"disagree": 0}, "on_each_pair's_order": {"disagree": 0}, "mean_difference": 0.397, "mean_absolute_difference_as_percent_of_the_mean_size": 15.6, "mean_absolute_difference_in_changes_between_members_as_percent_of_their_mean_size": 4.3}, "HISS against HSE06": {"on_each_member's_sign": {"disagree": 0}, "on_each_pair's_order": {"disagree": 0}, "mean_difference": 0.617, "mean_absolute_difference_as_percent_of_the_mean_size": 24.2, "mean_absolute_difference_in_changes_between_members_as_percent_of_their_mean_size": 2.8}, "r²SCAN against HSE06": {"on_each_pair's_order": {"disagree": 0}, "mean_difference": -0.843, "mean_absolute_difference_as_percent_of_the_mean_size": 33.2, "mean_absolute_difference_in_changes_between_members_as_percent_of_their_mean_size": 8.4}}}, {"quantity": "the mean of the two charges' relaxation energies, in eV", "methods_and_checks": ["DFT, in supercells of 120 to 224 sites, with the screened hybrid HSE06, r²SCAN with 1/ε∞ of exact exchange (DD-r²SCAN), the middle-range hybrid HISS and plain r²SCAN. Each has its own band edges and its own curves, along the line between the two charges' minima. A small v is a vacancy. These missed their lab check: 20 in HSE06, mostly in GaN, were too large by 0.17 eV on average (53% of their mean), as an offset and not a factor, though changes within a host were good to 28%."], "members": [{"member": "(+1/0)", "note": "HSE06's, DD-r²SCAN's and r²SCAN's rest on an extended curve.", "HSE06": 1.25, "DD-r²SCAN": 1.38, "HISS": 1.47}, {"member": "(0/-1)", "note": "-1 is never the stable charge. Its own record has further notes. HSE06's, HISS's and r²SCAN's rest on an extended curve. In r²SCAN the relaxation energy of Ca_Hf–Si_Hf(0) is from a calculated point that the curves leave out, where the carrier has partly spread.", "HSE06": 3.29, "DD-r²SCAN": 3.44, "HISS": 3.81}, {"member": "(-2/-3)", "note": "Its own record has further notes. HSE06's, DD-r²SCAN's, HISS's and r²SCAN's rest on an extended curve.", "HSE06": 2.24, "DD-r²SCAN": 2.46, "HISS": 2.59, "r²SCAN": 2.01}]}, {"quantity": "the classical barrier to capturing an electron, in eV, where the level is in the gap and the curves give one under 2.5", "methods_and_checks": ["DFT, in supercells of 120 to 224 sites, with the screened hybrid HSE06, r²SCAN with 1/ε∞ of exact exchange (DD-r²SCAN), the middle-range hybrid HISS and plain r²SCAN. Each has its own band edges and its own curves, along the line between the two charges' minima. A small v is a vacancy. These missed their lab check: half of 16 in HSE06 were 0.12 to 2.3 eV where the measured activation energy is under 0.09, so a high one doesn't show that the real capture is slow."], "members": [{"member": "(+1/0)"}, {"member": "(0/-1)", "note": "-1 is never the stable charge. Its own record has further notes. HSE06's and HISS's rest on an extended curve.", "HSE06": 0.0, "DD-r²SCAN": 0.0, "HISS": 0.01}, {"member": "(-2/-3)", "note": "Its own record has further notes. HSE06's, DD-r²SCAN's, HISS's and r²SCAN's rest on an extended curve."}]}, {"quantity": "the classical barrier to capturing a hole, in eV, where the level is in the gap and the curves give one under 2.5", "methods_and_checks": ["DFT, in supercells of 120 to 224 sites, with the screened hybrid HSE06, r²SCAN with 1/ε∞ of exact exchange (DD-r²SCAN), the middle-range hybrid HISS and plain r²SCAN. Each has its own band edges and its own curves, along the line between the two charges' minima. A small v is a vacancy. These missed their lab check: half of 16 in HSE06 were 0.12 to 2.3 eV where the measured activation energy is under 0.09, so a high one doesn't show that the real capture is slow."], "members": [{"member": "(+1/0)", "note": "HSE06's and DD-r²SCAN's rest on an extended curve.", "HSE06": 0.08, "DD-r²SCAN": 0.01, "HISS": 0.02}, {"member": "(0/-1)", "note": "-1 is never the stable charge. Its own record has further notes.", "DD-r²SCAN": 0.06, "HISS": 0.07}, {"member": "(-2/-3)", "note": "Its own record has further notes. HSE06's is not found, as the level stops moving."}]}]}